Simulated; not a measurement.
{"formula": "Mg4MnB10", "space_group": "P6/mmm", "property": "magnetocrystalline anisotropy and orbital moments", "method": {"name": "r²SCAN with spin–orbit coupling, in the projected form, by second variation, summed by tetrahedra", "program": "dft", "known_error": "On 20 ferromagnetic metals in our tests, given their measured structures and orders, it had the measured easy direction for 16 and the anisotropy constant within a factor of two for 10, but another order can reverse its sign. r²SCAN has no unique form for spins that can tilt. On 60 random magnets with small cells, in the DFT code but with smearing, older PAW data and coarser k-meshes, the spin–orbit part in its multicollinear form, which we trust less, differed from the projected form's by a median of 21%, and had the other sign for 6. In the projected form, second variation came within 10% of self-consistent runs for 56 of the 58 of those that had both."}, "notes": ["These values belong to the calculated collinear order, which may well not be the real one, and another order would have others.", "The anisotropy is for 0 K, and includes the dipolar energy. We haven't tested the orbital moments against measurements.", "The remaining notes are on the crystal's structure and ground state.", "r²SCAN can give a metal moments that are too large, or that the real one lacks, and can choose the wrong order."], "caution": "The crystal's structure or ground state is in some doubt; see the notes after the results.", "values": {"anisotropy_constant_MJ_per_m3": 0.091, "anisotropy_energy_meV_per_magnetic_atom": 0.079, "easy_axis": "c", "direction_is_clear_of_the_k_point_error": true, "orbital_moments_μB": {"spins along c": {"Mn": 0.003}, "spins along a": {"Mn": -0.002}}}, "structure": {"cell": {"a": 3.05, "c": 17.184}, "sites": [["Mg", "2e", 0, 0, 0.1941], ["Mg", "2e", 0, 0, 0.3978], ["Mn", "1a", 0, 0, 0], ["B", "2d", "1/3", "2/3", 0.5], ["B", "4h", "1/3", "2/3", 0.0896], ["B", "4h", "1/3", "2/3", 0.2951]], "relaxed_in": "r²SCAN", "starting_structure": "a calculated one, made by putting other elements into a structure from the Materials Project or the Crystallography Open Database and relaxing it with the learned potential PET-OMat"}, "ground_state": {"method": "r²SCAN", "program": "dft", "energy_above_hull_meV_per_atom": 26, "magnetic_order": "antiferromagnetic", "kind_of_order_is_decided_in_this_method": false}, "notes_on_the_results": {"notes": ["In the calculated order, spins are parallel out to 16.98 Å, and opposed in all of the Mn–Mn pairs at 17.18 Å and in all at 17.45 Å. The real crystal's pattern can be another.", "Spin–orbit coupling is added to the collinear state by second variation. In r²SCAN the spin moments within atomic spheres are Mn ±3.12 μB.", "The easy axis is c. Spins at right angles to it, along a, cost 0.079 meV per magnetic atom more, so K = 0.091 MJ/m³, to within about 0.005 from the k-points and how they are summed.", "In meV per magnetic atom, the energy along a less that along c is made of +0.215 from spin–orbit coupling in second variation with smearing, +0.008 from removing the smearing and −0.144 from the dipolar fields between the atoms (without a sample's shape). Half the change in each element's spin–orbit energy is Mg −0.001, Mn +0.216, B +0.000. That splits what two elements cause together equally between them, and would add up to the first part if second order were exact.", "Orbital moments are means over a site's atoms, projected on orthogonalised (Löwdin) atomic orbitals, in second variation, and positive where parallel to the atom's spin.", "The dipolar part is summed over the spin density of the run without spin–orbit coupling. It leaves out each atom's field on itself, taking an atom to be all the points that lie nearest to it.", "In its projected form, r²SCAN sees the spin density only along the direction that is being tested, so a tilt of the spins away from that direction has no exchange field.", "The finest k-mesh has 2,304 points. The directions' energies are summed on it by tetrahedra, which have no smearing but converge more slowly with the k-mesh. The density, the spin and orbital moments and the elements' shares have a Gaussian smearing of 0.1 eV. The PAW data and the cutoff, of 528 eV, are the defaults of the DFT code.", "The remaining notes are on the crystal's structure and ground state.", "The magnetic order is undecided, since the lowest states are too close to rank with confidence."]}, "run_times": {"this_property": ["r²SCAN single point (30 atoms, 288 k-points, spin-polarised): 22 s on 8 vCPUs (Intel Xeon).", "NumPy and SciPy, dipolar sum over the spin density: 11 s on 8 vCPUs (Intel Xeon).", "r²SCAN single point with force-theorem magnetic anisotropy, continued from the converged state, 2 runs (30 atoms, 288 k-points, spin-polarised): 80 s and 4.7 min (2,304-point k-mesh for the non-self-consistent bands) on 8 vCPUs (Intel Xeon).", "Together these used 52 vCPU-minutes."]}}